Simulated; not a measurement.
{"formula": "Rb3Pb2CeS6", "space_group": "C2/m", "property": "optical response and colour of a metal", "method": {"name": "r²SCAN+rVV10", "program": "dft", "known_error": "In our tests on 21 metals, its reflectance near 633 nm missed the measured one by 4 percentage points in the median, but by 19 to 28 in copper, TiN and AuAl₂, and in an earlier test by 38 in VN."}, "notes": ["The spectrum is that of independent particles, without local fields or spin–orbit coupling. The free electrons' damping isn't calculated, but taken as 0.1 eV. The transitions between bands are smeared by 0.1 eV, and their lifetimes, which would smooth peaks and dips, are left out.", "A reflectance is a flat surface's at normal incidence, and the colour is that of its mirror reflection in daylight. They and ε are means over polarisations. The film is free-standing and has that mean ε, and the sunlight is AM1.5G. The sphere is far smaller than the wavelength, and a value for a range is a mean over photon energy. The dip is the lowest clear local minimum from 390 to 750 nm, and its place is only rough.", "Correlation, which makes the electrons of a narrow f band heavier, is left out, so the real plasma energies are probably lower. r²SCAN+rVV10 misplaces the f levels of Ce, so the transitions from or to them are unreliable.", "The lowest plasmon is taken as the first energy at which ε₁ rises through zero with an ε₂ under 2, or under 5 if that zero is sharp. The strongest peak of energy loss can lie far higher.", "The remaining notes are on the crystal's structure and ground state.", "r²SCAN leaves the 4f electron of trivalent Ce at the Fermi level, which can make an insulator a metal. A partly filled 4f shell has several states in r²SCAN, and a calculation can end in one that is up to 0.1 eV per atom above the lowest."], "structure": {"cell": {"a": 7.253, "b": 12.551, "c": 7.959, "beta": 107.59}, "sites": [["Rb", "2a", 0, 0, 0], ["Rb", "4g", 0, 0.3265, 0], ["Pb", "4h", 0, 0.1658, 0.5], ["Ce", "2d", 0, 0.5, 0.5], ["S", "4i", 0.2518, 0, 0.7024], ["S", "8j", 0.2245, 0.3418, 0.6996]], "relaxed_in": "r²SCAN+rVV10", "starting_structure": "a calculated one from the Alexandria database"}, "values": {"unscreened_plasma_energy_of_free_electrons_eV": 1.53, "least_unscreened_plasma_energy_over_polarisations_eV": 0.29, "polarisation_of_plasmon_and_onset": "in the direction in which the crystal conducts best", "lowest_plasmon_eV": 0.73, "interband_onset_eV": null, "width_of_clear_window_above_plasmon_eV": 0.12, "reflectance_percent": {"450 nm": 20, "550 nm": 19, "633 nm": 22, "650 nm": 21}, "permittivity_at_633_nm": {"ε1": 6.9, "ε2": 2.5}, "dip_in_reflectance": {"wavelength_nm": 510, "reflectance_percent": 15}, "interband_ε2": {"0.5 eV": 1.3, "0.75 eV": 0.17, "1 eV": 2.0, "1.25 eV": 2.5, "1.5 eV": 3.4, "2 eV": 2.9, "3 eV": 1.6, "5 eV": 8.5}, "colour_CIELAB": {"L*": 51, "a*": 8, "b*": 1, "C*": 8}, "sunlight_absorbed_by_an_opaque_piece_percent": 79, "daylight_through_a_10_nm_film_percent": 71, "width_of_hyperbolic_range_eV": 0.39, "absorption_of_a_small_sphere_in_water_um2_per_um3": {"400 to 700 nm": 6.3, "700 to 1350 nm": 4.5}, "mean_interband_ε2_from_800_to_2500_nm": 1.7}, "ground_state": {"method": "r²SCAN+rVV10", "program": "dft", "energy_above_hull_meV_per_atom": 32, "magnetic_order": "none"}, "notes_on_the_results": {"notes": ["The free electrons' plasma energy is 1.53 eV (1.9 along a, 1.8 along b and 0.3 perpendicular to the ab plane). The plasmon is given for light polarised in the direction in which the crystal conducts best. With the transitions between bands, the lowest plasmon lies at 0.73 eV, where that polarisation's ε₁ rises through zero and ε₂, with the free electrons' part, is 1.1.", "Up to 8 eV, the mean ε₂ of the transitions between bands has 5 peaks, of which the lowest in energy and the most prominent are 3.3 at 1.4 eV, 3.9 at 2.2 eV, 9.2 at 4.8 eV and 9.0 at 6.0 eV. For light polarised in the direction in which the crystal conducts best, the ε₂ of the transitions between bands is already over 1 at 0.3 eV, the lowest energy that is looked at, so no onset is given. But it falls under 1 higher up. Counting only energies below 5 eV, it stays there longest from 0.55 eV, and that stretch ends at 0.85 eV. It stays under 1 from the plasmon up to 0.85 eV, which is a clear window of 0.12 eV.", "Between 0.5 and 5 eV, a small sphere of it in water absorbs with its most prominent peak at 0.64 eV, where its cross-section for each volume is 27 μm² per μm³ and ε is −3.6 + 1.6i for the polarisation that absorbs most. By 5 eV that cross-section has risen further, to 35. The sphere's plasmon needs ε₁ near −3.5 and a small ε₂.", "From 0.3 eV, the lowest energy that is looked at, to 0.69 eV the crystal is hyperbolic: ε₁ is negative for one polarisation and positive for another, and in both larger in size than ε₂. The loss matters least at 0.52 eV, where ε is −11 + 3.7i along a and 6.0 + 0.18i perpendicular to the ab plane. Its upper end is set by the negative ε₁, and just beyond it ε is −1.2 + 1.2i along a.", "The remaining notes are on the crystal's structure and ground state.", "The ground state's Fermi level lies about 0.2 eV below a gap of about 0.7 eV, with 1 hole between them for every 12 atoms."]}, "run_times": {"this_property": ["r²SCAN+rVV10 single point with independent-particle optics (12 atoms, 180 k-points, 158 bands, k·p interpolation between the k-points): 31 s on 16 vCPUs (Intel Xeon)."]}}